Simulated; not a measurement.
{"formula": "BaN", "space_group": "C2/m", "property": "a calculation that gave no result", "of": {"calculation": "the spins' linear response", "settings": {"transition": "Curie", "functional": "r2SCAN"}}, "method": {"name": "the spins' linear response, for the crystal as relaxed in r²SCAN+rVV10", "program": "dft"}, "caution": "The crystal's structure or ground state is in some doubt; see the notes after the results.", "structure": {"cell": {"a": 8.027, "b": 3.997, "c": 7.326, "beta": 94.79}, "sites": [["Ba", "4i", 0.1272, 0, 0.2981], ["N", "4i", 0.4259, 0, 0.4546]], "relaxed_in": "r²SCAN+rVV10", "starting_structure": "a calculated one from the Alexandria database"}, "ground_state": {"method": "r²SCAN+rVV10", "program": "dft", "energy_above_hull_meV_per_atom": 64, "magnetic_order": "ferromagnetic", "kind_of_order_is_decided_in_this_method": false}, "notes_on_the_results": {"notes": ["The calculation in r²SCAN gave no ordering temperature. In this calculation the moments die, so there is nothing to couple.", "The remaining notes are on the crystal's structure and ground state.", "Another structure of this formula, one built by analogy with a form of SrN, in space group C2/m too but with its atoms arranged differently, lies 42 meV per atom below the crystal.", "The magnetic order is undecided, since the lowest states are too close to rank with confidence. DFT often gives a metal weak moments that the real one lacks, so this one's may not be real."]}, "run_times": {"this_calculation": ["r²SCAN single point (4 atoms, 128 k-points, spin-polarised, light settings): 26 s on 4 vCPUs (Intel Xeon)."]}}